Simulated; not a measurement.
{"formula": "Y4N2S3", "space_group": "C2/m", "property": "dielectric response", "method": {"name": "r²SCAN perturbation theory, at 0 K", "program": "dft", "known_error": "In our tests against measurements, in r²SCAN, electronic permittivities of main-group and closed-shell compounds were typically 4% too high (65 crystals), and static ones under 20 were 4% off (85, mostly measured at room temperature)."}, "notes": ["The indices and the reflectance, at normal incidence, hold well below the gap and above the vibrations, and the polarisability is by Clausius and Mossotti's relation. A single permittivity is a mean over directions, and the single index and the reflectance follow from the mean electronic permittivity. The principal indices are listed lowest first, and the birefringence is their spread.", "Tensors have x along a and y in the plane of a and b, and a Born tensor is that of the atom at its site's listed position, with a row for each direction of the field. An element's sites are numbered in the structure's order.", "The listed frequencies are harmonic, at Γ and transverse, with each degenerate set given once. Stability away from Γ wasn't calculated.", "The remaining notes are on the crystal's structure and ground state.", "The gap in r²SCAN is typically 20 to 30% too narrow, by our tests."], "caution": "Some of these results are doubtful; see the notes after them.", "structure": {"cell": {"a": 12.925, "b": 3.832, "c": 9.854, "beta": 128.43}, "sites": [["Y", "4i", 0.2401, 0, 0.3518], ["Y", "4i", 0.437, 0, 0.1461], ["N", "4i", 0.3566, 0, 0.6388], ["S", "2a", 0, 0, 0], ["S", "4i", 0.1734, 0, 0.7833]], "relaxed_in": "r²SCAN", "starting_structure": "a calculated one from the Materials Project"}, "values": {"static_permittivity": 14.2, "electronic_permittivity": 5.84, "ionic_permittivity": 8.37, "refractive_index": 2.42, "principal_refractive_indices": [2.381, 2.414, 2.454], "birefringence": 0.073, "reflectance_below_the_gap": 0.172, "electronic_polarisability_Å3_per_formula_unit": 28.2, "static_permittivity_tensor": [[13.2, 0, 1.2], [0, 16.1, 0], [1.2, 0, 13.4]], "electronic_permittivity_tensor": [[5.81, 0, 0.05], [0, 6.02, 0], [0.05, 0, 5.69]], "born_charges_e": [{"site": "Y1", "mean": 3.6, "tensor": [[2.64, 0, -0.4], [0, 4.08, 0], [-0.27, 0, 4.09]]}, {"site": "Y2", "mean": 3.6, "tensor": [[4.23, 0, 0.63], [0, 3.49, 0], [0.56, 0, 3.07]]}, {"site": "N", "mean": -3.54, "tensor": [[-2.89, 0, -0.8], [0, -3.47, 0], [-0.75, 0, -4.26]]}, {"site": "S1", "mean": -2.45, "tensor": [[-2.39, 0, 0.58], [0, -2.52, 0], [0.41, 0, -2.43]]}, {"site": "S2", "mean": -2.44, "tensor": [[-2.8, 0, 0.28], [0, -2.84, 0], [0.26, 0, -1.68]]}], "infrared_active_frequencies_cm-1": [116, 127, 158, 222, 234, 236, 243, 263, 291, 355, 485, 584], "permittivity_that_each_adds": [0.21, 1.11, 0.49, 0.2, 1.79, 0.19, 0.14, 1.59, 0.33, 1.22, 0.31, 0.79], "other_optical_frequencies_cm-1": [104, 111, 149, 160, 173, 211, 241, 265, 283, 398, 411, 662], "highest_polar_longitudinal_frequency_cm-1": 703}, "ground_state": {"method": "r²SCAN", "program": "dft", "energy_above_hull_meV_per_atom": 0, "magnetic_order": "none"}, "notes_on_the_results": {"notes": ["The k-mesh may be coarse for the vibrations. It wasn't refined further, since a small error in their forces would change the static permittivity by under 4%.", "Of the 8.37 that the ions add to the mean permittivity, 1.79 comes from the vibration at 234 cm⁻¹ (kinetic energy 73% S and 27% Y), 1.59 from that at 263 cm⁻¹ (75% S and 23% Y) and 1.22 from that at 355 cm⁻¹ (91% N). The lowest vibration that adds 0.1 or more is at 116 cm⁻¹ (90% Y), and adds 0.21. The polar vibrations' mean frequency, weighted by what each adds and taken over inverse squares, is 212 cm⁻¹.", "The lowest optical vibration's kinetic energy is 81% Y and 14% S, and the highest one's 96% N.", "The structure's symmetry forbids piezoelectricity.", "The remaining notes are on the crystal's structure and ground state.", "Learned potentials relaxed some other structures of this formula and put them higher, and DFT didn't calculate them, so one may still be lower."]}, "run_times": {"this_property": ["r²SCAN DFPT Γ-point phonons, permittivity and Born charges with their ground state (9 atoms, 108 k-points, further k-points of its own for the field's response): 51 s on 16 vCPUs (Intel Xeon)."]}}